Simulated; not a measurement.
{"formula": "EuH2", "space_group": "Pnma", "property": "Mössbauer parameters", "of": {"nucleus": "151Eu"}, "method": {"name": "r²SCAN", "program": "dft", "known_error": "In our tests its isomer shifts missed 26 measured ones by 1.3 mm/s on average, of a range of 14."}, "notes": ["The parameters are for atoms at rest. Velocities are for the γ ray of 21.54 keV. The coupling is eQVzz, for the ground level's tabulated quadrupole moment Q of +903 mb (Stone, IAEA, INDC(NDS)-0833, 2021).", "The isomer shift is against EuF₃, from the density at the nucleus by a straight line that is fitted to the measured shifts of 26 sites. It spreads the shifts of Eu(II) about half as widely again as they are measured. For Eu(III) it has held only in oxides and a fluoride. Beside Cl and Br, r²SCAN left that ion partly divalent, and its shift 4 mm/s too low. We haven't compared this nucleus's calculated couplings with measured ones.", "Spin–orbit coupling is left out, which can move the gradients at and beside Eu. In our tests it moved some heavy elements' by next to nothing, and Bi's in Bi₂Se₃ by over half.", "The gradients are those of the magnetic state, whose order, uneven filling of the orbitals or slight distortion can give a site a gradient or an asymmetry that the structure's symmetry forbids.", "Where the asymmetry is near 1, the signs and Vzz's axis say little.", "The remaining notes are on the crystal's structure and ground state.", "r²SCAN can make the volume of a compound of divalent Eu 5% too small.", "r²SCAN puts europium's filled 4f states too high, so the real gap may be much wider than r²SCAN's.", "r²SCAN can choose the wrong magnetic order, or give one to a crystal that really has none."], "caution": "The crystal's structure or ground state is in some doubt; see the notes after the results.", "values": {"sites": {"Eu": {"isomer_shift_mm_per_s": -9.8, "quadrupole_coupling_mm_per_s": -8.41, "Vzz_1e21_V_per_m2": -6.69, "asymmetry": 0.94, "Vzz_axis": "towards a neighbouring H"}}}, "structure": {"cell": {"a": 6.109, "b": 3.709, "c": 7.076}, "sites": [["Eu", "4c", 0.2418, 0.25, 0.115], ["H", "4c", 0.3568, 0.25, 0.4309], ["H", "4c", 0.4687, 0.25, 0.82]], "relaxed_in": "r²SCAN", "starting_structure": "a measured one, of the deuterated compound, from the Crystallography Open Database"}, "ground_state": {"method": "r²SCAN", "program": "dft", "energy_above_hull_meV_per_atom": 0, "magnetic_order": "ferromagnetic"}, "notes_on_the_results": {"notes": ["No hyperfine field is given, since in our tests at Eu and Gd its contact part was 3 to 8 times the whole measured field.", "The remaining notes are on the crystal's structure and ground state.", "Its volume ends 6% smaller than in the measured structure from which it began, which is beyond the usual error.", "Learned potentials relaxed some other structures of this formula and put them higher, and DFT didn't calculate them, so one may still be lower."]}, "run_times": {"this_property": ["r²SCAN single point with electric field gradients (12 atoms, 240 k-points, spin-polarised): 51 s on 4 vCPUs (AMD EPYC)."]}}